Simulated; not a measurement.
{"material": "amorphous SiO₂/largely crystalline HfO₂ with an oxide layer of Na", "family": "dipole layers between amorphous silica and largely crystalline hafnia", "design": {"dopant": "Na", "codopant": null, "share": 50}, "added_cations_1e14_per_cm2": {"Na": 7.26}, "method": "Learned potentials made this structure. NEP89 quenched the two films, and PET-MAD relaxed them, and then, with every mass set to 25 u, melted the middle of the stack at 5000 K, held it at 3200 K for 4.5 ps, cooled it to 1400 K in 9 ps and then to 100 K, and relaxed it. r²SCAN at 500 eV (PAW, Γ point, dipole correction) then relaxed it for up to 12 steps, towards 0.12 eV/Å. Atoms tagged 0 stayed where the potentials put them, and those tagged 2 moved as one body. The undoped stacks' and crystalline oxides' values were calculated beforehand in the DFT code, with the same PAW files. A threshold shift is the vacuum step of a blank, which is the same stack with a layer of HfO₂, less this stack's.", "check_against_measurements": "This method missed its check: for six elements, differences between mean shifts were 0.32 V off, where 0.25 was allowed and predicting no change gives 0.44. That supports a large change's direction, and not its size. The other quantities are unchecked. No measured shift was compared for Na.", "limits": "There is no silicon channel, gate metal or fixed charge, and the layer was put at the interface by hand. The potentials have no explicit long-range electrostatics. PET-MAD's energies favour large dipoles more than r²SCAN's do, so it probably exaggerates differences between layers. The slab's free faces can set its gap. The melt's height is fixed by an assumed volume for each oxide, which the added thickness mostly repeats.", "note": "This is one small glass. Its step scatters from glass to glass by 0.6 to 1.2 V, depending on the layer, so only the mean of many is a prediction. A state's shares are as the DFT code divides it among the atoms, and another division would give other shares.", "zero_of_the_shifts": "The blank only adds HfO₂ to HfO₂, which should shift nothing, yet its vacuum step lies 0.26 ± 0.05 V from that of the stack with no layer, for an unknown cause. So the zero of these shifts is unsure by about that much, and those from the blank were mostly more negative than the measured ones.", "threshold_shift_of_all_cells_V": {"mean": -1.595, "standard_error": 0.097, "cells": 127, "mean_from_the_stack_with_no_layer": -1.33}, "r2SCAN": {"vacuum_step_hafnia_less_silica_eV": -1.067, "slab_gap_eV": 3.607, "highest_filled_state_shares": {"O": 0.94, "Si": 0.02, "Hf": 0.01, "Na": 0.02}, "lowest_empty_state_shares": {"O": 0.4, "Si": 0.0, "Hf": 0.6, "Na": 0.0}, "threshold_shift_V": 0.06, "largest_force_left_eV_per_angstrom": 0.085, "dopants": {"Na": {"effective_coordination_number": 4.11, "oxygen_bond_angstrom": 2.366, "share_of_its_oxygens_on_Si": 0.76, "share_of_its_oxygens_on_Hf": 0.64}}, "Si_O_Si_bridges": 38, "oxygens_on_one_Si": 19, "O_O_bonds": 0}, "structure_from_the_learned_potentials": {"cell_angstrom": [10.5, 10.5, 28.0], "elements": "O Si O Si O O O O O O Si O Si O O O O Si O Si O O O Si O O Si O O O O Si Si Si O O Si O Si O O O O O O O Si Si Si O Si O Si Si O Si O O O O Si O Si Si O O O O O O Si O O Hf O O Hf Hf Hf Hf O Hf O O Hf O Hf Hf Hf Hf O Hf O O O Hf O O Hf Hf O O O O O O O O O O O Hf Hf O O O O O Hf O Hf Hf O Hf Hf O O O Hf O O O O O O O Hf O O O O O O O Na O Na O Na Na Na Na O Na O Na", "tags": "011100111010010010100100011001100000111000110001110100000111101111111011211212222112122221111221122112222122121211212221211211122221121111121211111111111111", "positions_angstrom": [[3.092, 1.121, 7.539], [0.55, 7.695, 11.836], [5.23, 5.584, 9.889], [5.789, 8.804, 10.882], [2.183, 6.984, 5.748], [3.866, 6.94, 7.788], [1.704, 2.347, 9.354], [10.375, 7.165, 10.429], [3.263, 0.41, 11.9], [9.058, 6.115, 8.457], [2.861, 9.764, 10.88], [5.565, 9.463, 7.38], [1.804, 0.98, 8.504], [0.427, 4.717, 9.276], [3.583, 2.873, 5.725], [0.832, 9.074, 6.386], [7.271, 1.743, 10.26], [8.568, 6.41, 6.946], [2.053, 10.263, 9.517], [7.041, 9.083, 7.942], [3.903, 4.361, 8.022], [7.792, 5.226, 14.933], [1.005, 6.893, 8.059], [4.42, 4.039, 6.508], [9.868, 6.897, 6.057], [5.928, 7.309, 11.63], [2.978, 3.187, 15.172], [9.535, 0.22, 5.378], [8.294, 2.97, 8.007], [9.673, 1.451, 12.839], [4.21, 8.911, 10.414], [8.001, 0.454, 5.911], [0.483, 0.132, 6.113], [3.167, 1.306, 5.934], [6.786, 10.088, 5.173], [8.024, 4.979, 6.324], [2.381, 5.372, 11.428], [6.307, 4.802, 12.401], [4.866, 7.298, 15.623], [7.524, 7.674, 7.188], [7.779, 2.079, 5.732], [0.487, 0.898, 7.56], [6.834, 8.87, 9.546], [4.981, 5.92, 14.815], [7.997, 10.326, 7.44], [5.934, 3.531, 6.714], [3.774, 6.914, 6.144], [8.392, 2.471, 9.519], [0.776, 3.405, 10.084], [1.752, 8.758, 11.559], [7.532, 3.424, 6.656], [3.834, 5.479, 12.126], [3.947, 5.738, 8.895], [5.308, 9.598, 5.784], [4.627, 8.132, 5.432], [0.841, 7.464, 6.535], [4.285, 0.281, 5.366], [9.798, 2.683, 10.235], [6.206, 9.888, 11.954], [9.614, 1.202, 15.412], [9.092, 2.166, 14.126], [4.343, 5.45, 5.68], [0.005, 6.259, 9.126], [5.374, 5.762, 11.535], [3.419, 8.087, 15.451], [1.402, 6.329, 12.287], [1.633, 3.888, 11.397], [2.667, 5.858, 9.902], [7.448, 2.412, 14.16], [1.712, 0.873, 5.301], [9.049, 4.573, 15.69], [6.076, 8.374, 15.356], [3.877, 3.161, 20.82], [6.922, 8.338, 17.254], [5.11, 4.668, 18.804], [9.077, 8.407, 22.775], [0.859, 1.033, 16.418], [10.374, 3.156, 22.403], [2.463, 8.408, 21.302], [5.126, 3.156, 22.405], [6.598, 10.156, 21.013], [6.683, 3.462, 18.237], [8.341, 9.716, 16.973], [9.126, 6.655, 20.817], [9.483, 9.677, 18.584], [9.077, 1.409, 22.775], [10.374, 6.656, 22.403], [10.375, 10.155, 22.404], [7.711, 1.406, 21.299], [6.12, 4.1, 14.498], [3.042, 8.417, 19.005], [1.375, 4.794, 17.007], [3.264, 3.427, 16.796], [9.126, 10.155, 20.818], [3.828, 8.409, 22.778], [3.657, 3.108, 18.713], [7.993, 6.684, 17.227], [3.828, 4.913, 22.779], [2.462, 4.909, 21.303], [3.906, 6.388, 18.722], [5.118, 7.03, 17.254], [1.018, 4.906, 22.825], [3.828, 1.41, 22.778], [9.077, 4.908, 22.776], [1.349, 6.658, 21.014], [8.618, 3.617, 17.032], [9.128, 3.157, 20.817], [6.271, 8.406, 22.823], [2.652, 1.465, 19.269], [6.599, 3.156, 21.014], [0.767, 2.901, 17.312], [5.125, 10.156, 22.404], [2.065, 8.524, 17.062], [8.023, 8.334, 19.22], [6.27, 1.406, 22.826], [7.903, 4.836, 19.239], [1.348, 3.157, 21.016], [1.349, 10.158, 21.015], [7.712, 4.906, 21.3], [5.675, 9.526, 18.226], [2.461, 1.408, 21.303], [9.251, 6.435, 18.663], [6.12, 3.422, 16.388], [7.711, 8.407, 21.3], [4.098, 10.466, 18.731], [2.584, 4.849, 19.16], [9.915, 8.131, 12.835], [3.877, 10.158, 20.819], [5.125, 6.656, 22.403], [6.598, 6.656, 21.012], [3.877, 6.659, 20.819], [0.019, 4.868, 18.738], [7.898, 1.915, 18.987], [1.019, 8.407, 22.827], [0.149, 8.067, 18.388], [5.193, 1.836, 18.532], [9.695, 2.953, 18.688], [10.378, 0.945, 18.373], [9.751, 3.613, 14.567], [1.019, 1.406, 22.827], [10.206, 5.601, 16.228], [6.27, 4.905, 22.825], [2.449, 6.496, 17.278], [0.603, 9.52, 16.206], [2.73, 6.294, 14.143], [2.118, 1.795, 15.029], [4.566, 9.809, 13.716], [2.818, 10.395, 17.182], [1.482, 1.568, 12.787], [9.508, 9.408, 14.666], [7.413, 1.236, 16.32], [7.992, 6.684, 13.132], [4.286, 3.144, 14.24], [5.438, 1.567, 11.748], [1.98, 4.466, 15.036], [8.353, 0.078, 11.69]]}, "structure_after_r2SCAN": {"cell_angstrom": [10.5, 10.5, 28.0], "elements": "O Si O Si O O O O O O Si O Si O O O O Si O Si O O O Si O O Si O O O O Si Si Si O O Si O Si O O O O O O O Si Si Si O Si O Si Si O Si O O O O Si O Si Si O O O O O O Si O O Hf O O Hf Hf Hf Hf O Hf O O Hf O Hf Hf Hf Hf O Hf O O O Hf O O Hf Hf O O O O O O O O O O O Hf Hf O O O O O Hf O Hf Hf O Hf Hf O O O Hf O O O O O O O Hf O O O O O O O Na O Na O Na Na Na Na O Na O Na", "tags": "011100111010010010100100011001100000111000110001110100000111101111111011211212222112122221111221122112222122121211212221211211122221121111121211111111111111", "positions_angstrom": [[3.092, 1.121, 7.539], [0.71, 7.566, 11.828], [5.318, 5.614, 9.758], [5.812, 8.788, 10.853], [2.183, 6.984, 5.748], [3.866, 6.94, 7.788], [1.651, 2.251, 9.467], [10.519, 6.829, 10.516], [3.326, 0.378, 11.703], [9.058, 6.115, 8.457], [2.901, 9.689, 10.743], [5.565, 9.463, 7.38], [1.804, 0.98, 8.504], [0.549, 4.612, 9.025], [3.583, 2.873, 5.725], [0.832, 9.074, 6.386], [7.246, 1.833, 10.277], [8.568, 6.41, 6.946], [2.081, 10.18, 9.395], [7.041, 9.083, 7.942], [3.903, 4.361, 8.022], [8.519, 5.154, 14.49], [1.005, 6.893, 8.059], [4.42, 4.039, 6.508], [9.868, 6.897, 6.057], [5.974, 7.29, 11.587], [3.755, 3.093, 14.764], [9.535, 0.22, 5.378], [8.294, 2.97, 8.007], [10.201, 1.236, 12.583], [4.256, 8.836, 10.314], [8.001, 0.454, 5.911], [0.483, 0.132, 6.113], [3.167, 1.306, 5.934], [6.786, 10.088, 5.173], [8.024, 4.979, 6.324], [2.532, 5.331, 11.45], [6.652, 4.757, 12.062], [5.683, 7.288, 15.23], [7.524, 7.674, 7.188], [7.779, 2.079, 5.732], [0.487, 0.898, 7.56], [6.87, 8.866, 9.536], [5.695, 5.883, 14.461], [7.997, 10.326, 7.44], [5.934, 3.531, 6.714], [3.774, 6.914, 6.144], [8.356, 2.586, 9.554], [0.767, 3.429, 10.059], [1.816, 8.676, 11.416], [7.532, 3.424, 6.656], [4.061, 5.277, 12.004], [3.947, 5.738, 8.895], [5.308, 9.598, 5.784], [4.627, 8.132, 5.432], [0.841, 7.464, 6.535], [4.285, 0.281, 5.366], [9.729, 2.889, 10.289], [6.181, 9.903, 11.91], [10.373, 1.226, 15.162], [9.758, 2.075, 13.849], [4.343, 5.45, 5.68], [0.043, 6.147, 9.084], [5.569, 5.711, 11.388], [4.269, 8.142, 15.086], [1.712, 6.345, 12.392], [1.643, 3.939, 11.347], [2.713, 5.862, 9.926], [8.128, 2.326, 13.898], [1.712, 0.873, 5.301], [9.817, 4.548, 15.226], [6.984, 8.233, 14.927], [4.738, 3.137, 20.406], [7.773, 8.301, 16.825], [5.942, 4.668, 18.408], [9.939, 8.383, 22.361], [1.648, 0.988, 16.07], [11.236, 3.132, 21.989], [3.324, 8.385, 20.888], [5.988, 3.133, 21.991], [7.459, 10.133, 20.599], [7.505, 3.463, 17.83], [9.189, 9.676, 16.567], [9.988, 6.632, 20.403], [10.295, 9.664, 18.196], [9.938, 1.385, 22.361], [11.235, 6.632, 21.989], [11.237, 10.132, 21.99], [8.572, 1.383, 20.885], [6.845, 4.031, 14.116], [3.894, 8.395, 18.596], [2.171, 4.76, 16.556], [4.051, 3.396, 16.371], [9.988, 10.131, 20.404], [4.69, 8.386, 22.364], [4.49, 3.091, 18.289], [8.831, 6.631, 16.813], [4.689, 4.889, 22.365], [3.323, 4.886, 20.889], [4.72, 6.354, 18.304], [5.935, 7.038, 16.869], [1.88, 4.883, 22.411], [4.689, 1.386, 22.364], [9.939, 4.884, 22.362], [2.21, 6.635, 20.6], [9.41, 3.625, 16.604], [9.989, 3.133, 20.403], [7.132, 8.382, 22.409], [3.502, 1.452, 18.852], [7.461, 3.132, 20.6], [1.584, 2.877, 16.92], [5.987, 10.132, 21.99], [2.873, 8.507, 16.688], [8.83, 8.305, 18.802], [7.131, 1.382, 22.412], [8.773, 4.801, 18.833], [2.21, 3.133, 20.602], [2.21, 10.135, 20.601], [8.574, 4.883, 20.886], [6.515, 9.611, 17.651], [3.322, 1.384, 20.889], [10.076, 6.419, 18.258], [6.836, 3.446, 16.027], [8.572, 8.383, 20.886], [4.938, 10.451, 18.312], [3.413, 4.823, 18.741], [10.083, 8.026, 12.804], [4.738, 10.134, 20.405], [5.986, 6.632, 21.989], [7.459, 6.632, 20.598], [4.739, 6.636, 20.405], [0.852, 4.874, 18.272], [8.732, 1.892, 18.568], [1.881, 8.383, 22.413], [0.977, 8.065, 18.003], [6.029, 1.825, 18.118], [10.503, 2.958, 18.257], [11.208, 0.916, 18.011], [10.47, 3.536, 14.107], [1.881, 1.382, 22.413], [11.024, 5.536, 15.721], [7.131, 4.882, 22.411], [3.26, 6.466, 16.823], [1.431, 9.482, 15.78], [3.4, 6.353, 13.943], [2.907, 1.69, 14.645], [4.498, 10.134, 13.632], [3.62, 10.381, 16.795], [1.87, 1.791, 12.528], [10.21, 9.538, 14.34], [8.0, 1.109, 16.042], [8.089, 7.016, 13.149], [5.055, 2.968, 13.831], [5.324, 1.563, 11.499], [2.749, 4.353, 14.574], [8.247, 0.345, 11.823]]}, "run_times": ["melt and quench of 2 cells with the learned potential PET-MAD, 64 runs (156 atoms): 2,113 to 5,849 s each on 4 vCPUs (AMD EPYC, Intel Xeon).", "r²SCAN relaxation, 127 runs (156 atoms): 108 to 734 s each on 16 vCPUs (AMD EPYC, Intel Xeon).", "HSE06 single point, 4 runs (156 atoms): 373 to 751 s each on 16 vCPUs (AMD EPYC, Intel Xeon)."]}